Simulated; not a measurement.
{"formula": "LiH2F3", "space_group": "Pnma", "property": "band gap under pressure", "method": {"name": "r²SCAN+rVV10, from cells of slightly less and more volume with the shape and atoms relaxed, at 0 K", "program": "dft", "known_error": "In our tests of r²SCAN on nine mostly stiff crystals without moments, the gap's dE/d ln V was on average 1.0 eV from the measured one and its dE/dP 7 meV per GPa, though a soft crystal's error per GPa can be many times that."}, "notes": ["Its molecules, chains or layers are only weakly bound to one another, so the modulus, and any slope per GPa, is rough.", "The remaining notes are on the crystal's structure and ground state.", "The gap of a halide in r²SCAN+rVV10 is typically 25 to 35% too narrow, by our tests."], "structure": {"cell": {"a": 7.19, "b": 2.957, "c": 8.978}, "sites": [["Li", "4c", 0.1288, 0.25, 0.2304], ["H", "4c", 0.0925, 0.25, 0.6137], ["H", "4c", 0.3325, 0.25, 0.459], ["F", "4c", 0.2807, 0.25, 0.6019], ["F", "4c", 0.3704, 0.25, 0.3509], ["F", "4c", 0.4549, 0.25, 0.8685]], "relaxed_in": "r²SCAN+rVV10", "starting_structure": "a guess, made by putting other elements into another crystal's structure, and relaxing or resizing it with learned potentials"}, "values": {"gap_slope_with_pressure_meV_per_GPa": 104, "gap_slope_with_log_volume_eV": -3.79, "least_direct_gap_slope_with_log_volume_eV": -3.77, "hydrostatic_bulk_modulus_GPa": 36.6}, "ground_state": {"method": "r²SCAN+rVV10", "program": "dft", "energy_above_hull_meV_per_atom": 0, "band_gap_eV": 9.01, "magnetic_order": "none"}, "notes_on_the_results": {"notes": ["With 2% less and more volume (steps of 0.02 in ln V), and the shape and atoms relaxed, the pressure changes by +0.77 and −0.69 GPa, which is a bulk modulus of 36.6 GPa. Each 1% of volume changes a by 0.28%, b by 0.41% and c by 0.31%.", "The r²SCAN+rVV10 gap changes by +77 meV when squeezed and by −74 meV when stretched, so dE/d ln V is −3.79 eV and dE/dP is 103.6 meV per GPa.", "The least direct gap changes by +77 meV when squeezed and by −74 meV when stretched, so its dE/d ln V is −3.77 eV and its dE/dP is 103.0 meV per GPa."]}, "run_times": {"this_property": ["r²SCAN+rVV10 relaxation in a fixed cell, 6 runs (24 atoms, 216 k-points): from 7 s (1 step) to 28 s (6 steps) on 16 vCPUs (Intel Xeon), summing to 74 s.", "r²SCAN+rVV10 single point with band energies, 3 runs (24 atoms, 60 k-points): from 5 s (bands at 57 k-points) to 6 s (bands at 42 k-points) on 16 vCPUs (Intel Xeon), summing to 16 s.", "Together these used 24 vCPU-minutes."]}}